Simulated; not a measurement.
{"title": "V dissolved in ZrSi₂", "series": ["Guests in ZrSi₂, between the sites", "Guests in ZrSi₂, on the Si site", "Guests in ZrSi₂, on the Zr site", "V in silicides, between the sites", "V in silicides, on a metal's site", "V in silicides, on a non-metal's site"], "method": "Plane-wave PAW DFT in our DFT code, in a neutral periodic cell of the ideal crystal, of fixed size, at 0 K, with no zero-point energy or spin–orbit coupling. The learned potential PET-MAD-S 1.6 proposed starting structures, and gives none of the values. r²SCAN relaxed them with quicker settings: a 2×2×2 k-mesh, a smearing of 0.2 eV, coarser grids, larger cores for a host's late metals, and plane waves that fade out around 390 eV. r²SCAN's energies are single points at those structures, on a 5×5×5 mesh (interpolated from a coarser one) with that cutoff at 390 eV and a search for lower electronic and magnetic states, and are extrapolated from a smearing of 0.1 eV to none. PBEsol, RPBE and optB86b-vdW gave single points on the coarse mesh, with spin only where r²SCAN has moments and with those structures stretched to each one's own lattice, and take r²SCAN's correction for the mesh.", "definitions": "A solution energy is that of putting one guest atom in the crystal, and is positive where that costs energy. The guest comes from body-centred cubic V. A removed host atom goes to a reservoir at either of two limits. Each is where the host meets that pure element (hexagonal close-packed Zr; diamond-cubic Si) or, if that comes first, where the other element's vacancies cost nothing. Each method has its own limits, which are named as in r²SCAN. These are outer bounds, which ignore antisites, the host's other compounds and any that the guest would form. A relaxation volume is by how much the defect would swell the crystal at a fixed shape (which the bulk modulus also assumes), from the cell's pressure. The strain energy is roughly what that swelling would take off the solution energy, and hasn't been taken off. A route's highest saddle includes the making of any vacancy, and so is its activation energy in equilibrium, along its easiest direction. Routes and sites that aren't listed aren't compared, and may be lower.", "known_errors": "These solution energies haven't been checked against measurements. Interstitials' barriers in compounds haven't been checked against measurements. In compounds, activation energies were on average 51% off the measured ones, and 9 of 10 were too high. That misses our mark for the values. In tests, a final mesh 1.6 times as dense moved 9 solution energies by 0.03 eV on average (0.9% of their size, and 0.06 eV at most). Cells of twice the size moved 15 solution energies by 0.05 eV on average (1.4% of their size, and 0.19 eV at most). VASP in our DFT code's place moved 9 solution energies by 0.01 eV on average (0.3% of their size, and 0.03 eV at most).", "doubts": ["Some of these results are doubtful; see the notes after them."], "host": {"name": "ZrSi₂", "structure": "ZrSi₂ type (C49)", "space_group": "Cmcm (63)", "r²SCAN lattice constants, Å": [3.688, 14.868, 3.666], "r²SCAN bulk modulus, GPa": 133, "supercell": "120 sites, at least 13.93 Å from their images", "formation energy, eV per atom": {"r²SCAN": -0.66, "PBEsol": -0.76, "RPBE": -0.63, "optB86b-vdW": -0.67}, "r²SCAN mean Bader charges, e": {"Zr": 1.44, "Si": -0.72}, "r²SCAN chemical potentials, in eV from the pure elements'": {"Zr-rich (where Si vacancies cost nothing)": {"Zr": -0.4, "Si": -0.79}, "Si-rich": {"Zr": -1.99, "Si": 0.0}}}, "sites": {"on the Zr site": {"solution energy, eV": {"against pure Zr": {"r²SCAN": 2.01, "PBEsol": 1.87, "RPBE": 1.81, "optB86b-vdW": 1.92}, "Zr-rich (where Si vacancies cost nothing)": {"r²SCAN": 1.6, "PBEsol": 1.87, "RPBE": 1.59, "optB86b-vdW": 1.92}, "Si-rich": {"r²SCAN": 0.02, "PBEsol": -0.4, "RPBE": -0.07, "optB86b-vdW": -0.09}}, "agreement": "r²SCAN, PBEsol, RPBE and optB86b-vdW put its value against pure Zr from 1.81 to 2.01 eV, a spread of 10% of r²SCAN's value.", "in r²SCAN": {"guest's nearest atoms' distances, Å": {"Si": [2.66, 2.66, 2.66, 2.66, 2.67, 2.67, 2.67, 2.67, 3.02, 3.02]}, "guest's Bader charge, e": 0.99, "guest's Bader volume, Å³": 11.2, "guest's moment, μB": 0.93, "relaxation volume, Å³": -9.0, "those distances in the perfect crystal, Å": {"Si": [2.72, 2.72, 2.72, 2.72, 2.82, 2.82, 2.82, 2.82, 2.98, 2.98]}, "guest's distance from the site, Å": 0.13, "largest move of a host atom, Å": 0.12, "strain energy of the fixed cell, eV": 0.02, "atoms around the guest (x y z from it, Å)": "Si -1.77 0.86 1.79; Si -1.77 0.86 -1.78; Si 1.77 0.86 1.79; Si 1.77 0.86 -1.78; Si 0.00 -1.97 -1.79; Si 0.00 -1.97 1.80; Si 1.81 -1.96 0.00; Si -1.81 -1.96 0.00; Si -1.80 2.42 0.00; Si 1.80 2.42 0.00"}}, "on the Si site": {"solution energy, eV": {"against pure Si": {"r²SCAN": 1.04, "PBEsol": 1.4, "RPBE": 1.11, "optB86b-vdW": 1.24}, "Zr-rich (where Si vacancies cost nothing)": {"r²SCAN": 0.25, "PBEsol": 0.27, "RPBE": 0.29, "optB86b-vdW": 0.24}, "Si-rich": {"r²SCAN": 1.04, "PBEsol": 1.4, "RPBE": 1.11, "optB86b-vdW": 1.24}}, "agreement": "r²SCAN, PBEsol, RPBE and optB86b-vdW put its value against pure Si from 1.04 to 1.40 eV, a spread of 35% of r²SCAN's value.", "in r²SCAN": {"guest's nearest atoms' distances, Å": {"Si": [2.62, 2.62, 2.77, 2.77, 2.77, 2.78], "Zr": [2.73, 2.73, 2.73, 2.73]}, "guest's Bader charge, e": 0.51, "guest's Bader volume, Å³": 12.6, "guest's moment, μB": 0.66, "relaxation volume, Å³": 2.6, "those distances in the perfect crystal, Å": {"Si": [2.39, 2.39], "Zr": [2.72, 2.72, 2.72, 2.72, 2.98, 2.98]}, "guest's distance from the site, Å": 0.81, "largest move of a host atom, Å": 0.36, "strain energy of the fixed cell, eV": 0.0, "atoms around the guest (x y z from it, Å)": "Si 0.00 2.03 -1.66; Si 0.00 2.03 1.66; Zr 1.93 0.02 -1.93; Zr 1.93 0.02 1.93; Zr -1.93 0.02 -1.92; Zr -1.93 0.02 1.92; Si 0.00 -2.08 -1.83; Si 0.00 -2.08 1.83; Si -1.83 -2.08 0.00; Si 1.83 -2.08 0.00", "each Wyckoff site's energy over the lowest, with the quicker settings, eV": [["4c", 0.0], ["4c", 0.47]]}}, "added, as an interstitial": {"solution energy, eV": {"r²SCAN": 0.76, "PBEsol": 0.99, "RPBE": 0.86, "optB86b-vdW": 0.93}, "agreement": "r²SCAN, PBEsol, RPBE and optB86b-vdW put it from 0.76 to 0.99 eV, a spread of 30% of r²SCAN's value.", "in r²SCAN": {"form": "The guest lies off the sites, 1.99 Å from the nearest.", "guest's nearest atoms' distances, Å": {"Si": [2.28, 2.28, 2.29, 2.29, 2.33], "Zr": [2.84, 2.95, 2.95, 2.95, 2.95]}, "guest's Bader charge, e": 0.42, "guest's Bader volume, Å³": 10.5, "guest's moment, μB": 0.0, "relaxation volume, Å³": 18.3, "atoms around the guest (x y z from it, Å)": "Si 0.00 0.84 -2.12; Si 0.00 0.84 2.12; Si 2.13 0.84 0.00; Si -2.13 0.84 0.00; Si 0.00 -2.33 0.00; Zr 0.00 2.84 0.00; Zr 1.85 -1.35 -1.86; Zr -1.85 -1.35 -1.86; Zr -1.85 -1.35 1.86; Zr 1.85 -1.35 1.86", "strain energy of the fixed cell, eV": 0.07}}}, "compared": {"Zr-rich (where Si vacancies cost nothing)": {"lowest of these sites": {"r²SCAN": "Si site", "PBEsol": "Si site", "RPBE": "Si site", "optB86b-vdW": "Si site"}, "each route's highest saddle over the guest on its lowest site, eV": {"as an interstitial": {"r²SCAN": 3.57, "PBEsol": 3.69, "RPBE": 3.49, "optB86b-vdW": 3.74}, "by Zr vacancies": {"r²SCAN": 8.7, "PBEsol": 9.68, "RPBE": 8.37, "optB86b-vdW": 9.34}}, "lowest of these routes": {"r²SCAN": "as an interstitial", "PBEsol": "as an interstitial", "RPBE": "as an interstitial", "optB86b-vdW": "as an interstitial"}}, "Si-rich": {"lowest of these sites": {"r²SCAN": "Zr site", "PBEsol": "Zr site", "RPBE": "Zr site", "optB86b-vdW": "Zr site"}, "each route's highest saddle over the guest on its lowest site, eV": {"as an interstitial": {"r²SCAN": 3.8, "PBEsol": 4.35, "RPBE": 3.85, "optB86b-vdW": 4.06}, "by Zr vacancies": {"r²SCAN": 5.76, "PBEsol": 5.79, "RPBE": 5.41, "optB86b-vdW": 5.65}}, "lowest of these routes": {"r²SCAN": "as an interstitial", "PBEsol": "as an interstitial", "RPBE": "as an interstitial", "optB86b-vdW": "as an interstitial"}}}, "notes_on_the_results": {"doubts": ["The route by Zr vacancies has doubts, which its own record lists."]}, "run_times": ["r²SCAN relaxation of the perfect supercell, in our DFT code (120 atoms): 83 s on 16 vCPUs (AMD EPYC).", "r²SCAN single points at the full cutoff, on the fine mesh with a search for lower electronic states, and on the coarse mesh, in our DFT code, 7 runs (120 to 121 atoms): 24 to 34 s each on one H100.", "single points in PBEsol, RPBE, optB86b-vdW, in our DFT code, 4 runs (120 to 121 atoms): 9 to 71 s each on one H100.", "relaxations of a reference crystal or molecule in each functional, in our DFT code, 8 runs (1 to 8 atoms): 5 to 55 s each on 8 vCPUs (AMD EPYC).", "a search for single sites' forms with the learned potential PET-MAD-S 1.6, which only proposes structures, 2 runs (120 atoms): 121 to 212 s each on 4 vCPUs (AMD EPYC).", "r²SCAN relaxations of one site, in our DFT code, 2 runs (120 atoms): 382 to 736 s each on 8 vCPUs (AMD EPYC 9755).", "a search for forms and paths with the learned potential PET-MAD-S 1.6, which only proposes structures (121 atoms): 3,274 s on 8 vCPUs (AMD EPYC).", "a stretch of the search for the lowest path, which is many r²SCAN relaxations and elastic bands, in our DFT code (121 atoms): 1,162 s on one H100."]}